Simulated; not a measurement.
{"formula": "Yb2InGe2", "space_group": "P4/mbm", "property": "relaxed structure and formation energy", "method": {"name": "r²SCAN", "program": "our DFT code", "known_error": "On alloys and other crystals with few anions or none in our tests, it missed measured formation enthalpies by 0.05 eV per atom and volumes by 1.5% on average. Its competing phases and elements may have used any of our builds. Put on one zero, their energies agreed within 0.13 meV per atom in nine of ten, but about one magnetic run in fifty ended in another state."}, "notes": ["A learned potential took the relaxation's first steps, and DFT finished it. No distortion of lower symmetry was looked for, except any that an order of spins or orbitals brings, so the crystal may be unstable against one.", "The hull is built from a list of measured and predicted phases of these elements, in the same method. Most of those were relaxed by a learned potential and then loosely by DFT, which in a few left the potential's cell as it was.", "The states at the Fermi level are averaged over about 0.1 eV.", "The formation energy is relative to fcc Yb, tetragonal In and diamond Ge.", "Our list of phases has no other structure of this formula, so none was compared.", "r²SCAN binds trivalent Yb too weakly, by about 0.6 eV for each Yb atom beyond its usual error, and divalent YbCl₂ by 0.4, in our tests against measurement. It also puts Yb's filled 4f levels too high, which narrows the gap of a compound of divalent Yb or closes it."], "structure": {"cell": {"a": 7.265, "c": 4.288}, "sites": [["Yb", "4g", 0.1753, 0.6753, 0], ["In", "2b", 0, 0, 0.5], ["Ge", "4h", 0.3781, 0.8781, 0.5]], "relaxed_in": "r²SCAN", "before_relaxation": {"source": "a measured one from the Crystallography Open Database", "space_group": "P4/mbm", "cell": {"a": 7.199, "c": 4.303}, "sites": [["Yb", "4g", 0.1748, 0.6748, 0], ["In", "2b", 0, 0, 0.5], ["Ge", "4h", 0.377, 0.877, 0.5]]}}, "values": {"formation_energy_eV_per_atom": -0.721, "energy_above_hull_meV_per_atom": 0, "cohesive_energy_eV_per_atom": 3.56, "band_gap_eV": 0.0, "states_at_fermi_level_per_eV_per_atom": 0.88, "unenhanced_sommerfeld_coefficient_mJ_per_K2_per_mol_of_atoms": 2.07, "density_g_per_cm3": 8.9, "volume_Å3_per_atom": 22.63, "magnetic_order": "none", "formation_energy_with_spin_orbit_eV_per_atom": -0.735, "band_gap_with_spin_orbit_eV": 0.0, "states_at_fermi_level_with_spin_orbit_per_eV_per_atom": null, "dimensions_of_bonding": 3, "is_polar": false, "nearest_neighbours_Å": {"Ge–Ge": 2.5, "In–Ge": 2.89, "Yb–Ge": 2.99}, "neighbours": {"Yb": "6 Ge (2 at 2.99 and 4 at 3.07 Å), 4 In at 3.43 Å and 1 Yb at 3.60 Å", "In": "4 Ge at 2.89 Å and 8 Yb at 3.43 Å", "Ge": "1 Ge at 2.50 Å, 2 In at 2.89 Å and 6 Yb (2 at 2.99 and 4 at 3.07 Å)"}, "lowest_mixture_of_other_formulas": [{"formula": "YbGe", "space_group": "Cmcm", "share_of_atoms": 0.467, "formation_energy_eV_per_atom": -0.823, "structure_is_by_analogy": true}, {"formula": "Yb3Ge5", "space_group": "P-62m", "share_of_atoms": 0.267, "formation_energy_eV_per_atom": -0.66, "structure_is_from": "the Materials Project"}, {"formula": "YbIn3", "space_group": "Pm-3m", "share_of_atoms": 0.267, "formation_energy_eV_per_atom": -0.484, "structure_is_from": "the Materials Project"}], "energy_above_that_mixture_meV_per_atom": -31}, "measured": ["Measured at 120 K: a = 7.199 Å and c = 4.303 Å (Tobash et al., Chemistry of Materials, 2005; COD 4000654). The relaxed volume is 1.5% larger. In the measured cell, the relaxed fractional coordinates put every atom within 0.02 Å of its measured place.", "Measured: volume 22.30 Å³/atom (120 K, diffraction)."], "notes_on_the_results": {"notes": ["The values with spin–orbit coupling rest on a further run, with no atom moved. All the others leave it out. In our tests on six compounds, our DFT code and VASP differed by 0.01 eV per atom on average in the coupling's effect on the formation energy. The states vary steeply with energy near the Fermi level, so their average can be far from the density at that level itself.", "The relaxed crystal is itself among the listed phases, one from the Materials Project, and the Materials Project or the COD lists a sample in its space group.", "No lower state came from starting with parallel or opposed spins."]}, "run_times": {"relaxation_and_ground_state": ["Our DFT code, r²SCAN single point, 10 runs: from 9 s (10 atoms, 144 k-points, light settings) to 35 s (10 atoms, 144 k-points, spin-polarised, light settings) on 4 vCPUs (AMD EPYC), summing to 3.4 min.", "Our DFT code, r²SCAN single point (20 atoms, 72 k-points, spin-polarised, light settings): 15 s on 16 vCPUs (AMD EPYC).", "Our DFT code, r²SCAN relaxation (10 atoms, 160 k-points, 6 steps): 12 s on 16 vCPUs (AMD EPYC).", "Our DFT code, r²SCAN single point with band energies (10 atoms, 192 k-points, bands at 118 k-points): 12 s on 16 vCPUs (AMD EPYC).", "Our DFT code, r²SCAN single point with density of states (10 atoms, 108 k-points, 864-point k-mesh for the density of states): 28 s on 4 vCPUs (Intel Xeon).", "Our DFT code, r²SCAN+SOC single point with density of states (10 atoms, 108 k-points, 864-point k-mesh for the density of states): 25 s on 16 vCPUs (AMD EPYC).", "Together these used 33 vCPU-minutes."]}}